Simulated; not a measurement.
{"formula": "Y4MgFe", "space_group": "C2/m", "property": "Bader charges", "method": {"name": "r²SCAN, with Bader's analysis of the density", "program": "our DFT code", "known_error": "In our tests on over 100 crystals, our DFT code's and VASP's mean charges of an element differed by 0.01 e in the median, and by about 0.3 e at most, in perchlorates, where our DFT code's match a calculation with all the electrons."}, "notes": ["Sites are numbered by element in the order of the structure's list, and are given only where an element's atoms differ by 0.05 e or more.", "A Bader charge is not an oxidation state: in a salt it's usually smaller, and in an alloy it also counts how the atoms share the space.", "Our own script averages the atoms' charges, and gives any maximum of the density on a bond between two like atoms of a non-metal or metalloid to those atoms.", "Electrons between the atoms, as in an electride, count as an atom's unless the density has a maximum there.", "The remaining notes are on the crystal's structure and ground state.", "The crystal's structure is within 0.1 Å of space group Immm.", "r²SCAN puts the magnetic metals Cr, Fe and Co too low in energy beside many of their compounds, so one that has been made can seem unstable, most of all where that element is among its competing phases.", "r²SCAN can give a metal moments that are too large, or that the real one lacks, and can choose the wrong order."], "values": {"mean_charges_e": {"Y": 0.83, "Mg": -1.17, "Fe": -2.13}, "charges_of_unlike_sites_e": {"Y1": 0.52, "Y2": 0.9, "Y3": 0.94}, "mean_basin_volumes_Å3": {"Y": 25.5, "Mg": 37.2, "Fe": 29.4}}, "structure": {"cell": {"a": 16.601, "b": 7.448, "c": 5.839, "beta": 111}, "sites": [["Y", "4g", 0, 0.2143, 0], ["Y", "4i", 0.3245, 0, 0.8177], ["Y", "8j", 0.1209, 0.2376, 0.6248], ["Mg", "4i", 0.1938, 0, 0.1926], ["Fe", "4i", 0.5008, 0, 0.6977]], "relaxed_in": "r²SCAN", "starting_structure": "a calculated one from the Alexandria database"}, "ground_state": {"method": "r²SCAN", "program": "our DFT code", "energy_above_hull_meV_per_atom": 97, "magnetic_order": "antiferromagnetic"}, "notes_on_the_results": {"notes": ["The remaining notes are on the crystal's structure and ground state.", "Against the structure on which the magnetic orders were first compared, the lowest one's relaxation shifts atoms by up to 0.04 Å."]}, "run_times": {"this_property": ["Our DFT code, r²SCAN single point with Bader charges (24 atoms, 162 k-points, spin-polarised): 2.4 min on 16 vCPUs (AMD EPYC)."]}}